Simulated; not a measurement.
{"formula": "ZrFeAl", "space_group": "Imma", "property": "magnetic moments under pressure", "method": {"name": "r²SCAN, from cells of slightly less and more volume with the shape and atoms relaxed, at 0 K", "program": "dft", "known_error": "In our tests of r²SCAN on three strongly magnetic metals, the net moment's fall with pressure was within 12% of the measured one in two of them, but three times too small in YFe₂, and in 29 crystals whose d ln m/d ln V was 1 or more, another meta-GGA found no magnetic order in half, and typically differed by a factor of two in the rest."}, "notes": ["The remaining notes are on the crystal's structure and ground state.", "r²SCAN puts the magnetic metals Cr, Fe and Co too low in energy beside many of their compounds, so one that has been made can seem unstable, most of all where that element is among its competing phases.", "r²SCAN can give a metal moments that are too large, or that the real one lacks, and can choose the wrong order."], "values": {"log_moment_slope_with_log_volume": 1.57, "hydrostatic_bulk_modulus_GPa": 119}, "structure": {"cell": {"a": 5.134, "b": 5.242, "c": 7.215}, "sites": [["Zr", "4e", 0, 0.25, 0.6203], ["Fe", "4c", 0.25, 0.25, 0.25], ["Al", "4a", 0, 0, 0]], "relaxed_in": "r²SCAN", "starting_structure": "a calculated one from the Alexandria database"}, "ground_state": {"method": "r²SCAN", "program": "dft", "energy_above_hull_meV_per_atom": 6, "magnetic_order": "ferrimagnetic"}, "notes_on_the_results": {"notes": ["With 2% less and more volume (steps of 0.02 in ln V), and the shape and atoms relaxed, in the same magnetic order, the pressure changes by +2.49 and −2.25 GPa, which is a bulk modulus of 119 GPa. Each 1% of volume changes a by 0.33%, b by 0.30% and c by 0.37%.", "The integral of the spin density's size, which is 1.20 μB per atom, changes by −3.11% when squeezed and by +3.18% when stretched, so d ln m/d ln V is 1.57. The net moment changes by −0.020 and +0.032 μB per formula unit."]}, "run_times": {"this_property": ["r²SCAN relaxation in a fixed cell, 6 runs (6 atoms, 10×10×10 k-mesh, spin-polarised): from 14 s (1 step) to 24 s (3 steps) on 16 vCPUs (AMD EPYC), summing to 1.8 min."]}}